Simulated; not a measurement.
{"molecule": "TaHF3", "what": "How trifluorohydridotantalum ionises, takes up an electron and breaks into ions, in the gas", "formula": "HF3Ta", "about": "Each species is calculated as one molecule in vacuum, in its lowest form found. Molecules are chosen to fill series, and some have never been made.", "series": ["The ions of MHF3, in the gas", "The ions of TaF3X, in the gas", "The ions of TaHₙF3, in the gas", "The ions of TaH₄₋ₙFₙ, in the gas", "The ions of TaHFₙ, in the gas", "Ions by the loss of H from MHF3, in the gas", "Ions by the loss of X from TaF3X, in the gas", "Ions by the loss of H from TaH₄₋ₙFₙ, in the gas", "Ions by the loss of H from TaHFₙ, in the gas", "Ions by the loss of F from MHF3, in the gas", "Ions by the loss of F from TaF3X, in the gas", "Ions by the loss of F from TaHₙF3, in the gas", "Ions by the loss of F from TaH₄₋ₙFₙ, in the gas", "Ions by the loss of F from TaHFₙ, in the gas"], "method": {"program": "PySCF 2.15.1, with density fitting. Our own code converges most of its orbitals, by direct minimisation, moves the atoms, and does some of its sums in a faster order.", "structures": "Relaxed in ωB97X-D3(BJ) and def2-TZVP (def2-SVP on C and H past 12 atoms), with core potentials beyond Kr, and with diffuse s and p functions for an anion. Differences of its forces gave the harmonic vibrations. Hirshfeld's charges and spins rest on spherical, spin-restricted Hartree–Fock atoms in their ground configurations, with fractional fillings.", "search": "A neutral's shapes, conformers and spins were searched with the learned potential OrbMol-v2, and then with DFT. Each ion was relaxed in its likely spins, first in def2-SVP, from the neutral's structure, from forms that the potential proposed and, with up to 8 atoms, from stretched and bent ones. It's the lowest form that any start reached, even if its bonds changed. Other isomers weren't searched for, and may lie lower.", "energies": "Differences of single points on those structures, with all electrons and scalar relativity (X2C), in x2c-TZVPPall with diffuse s, p and d functions (on H, x2c-TZVPall with a diffuse s). Each electronic state is the lowest found in ωB97X-D3(BJ), and the other methods start from it. Open shells are unrestricted, and so is a singlet where that was found to lower it. The main method is ωB97M-V, whose VV10 term is added after convergence, and B2GP-PLYP is a double hybrid. Each species has the spin that is lowest in ωB97M-V, unless all three other functionals put another lower. PBE0, and r²SCAN more so, tend to spread a hole or an extra electron too widely, which makes such ions too stable. An anion counts only if it holds its electron, in ωB97M-V and at its own structure, since the energy of one that doesn't depends on the basis.", "CCSD(T)": "On BHandHLYP's determinant of the same state, in x2c-QZVPPall with diffuse s to f functions (on H, x2c-TZVPPall with diffuse s and p). The empty orbitals are cut to the natural ones with fillings over about 10⁻⁴, and MP2 adds the rest. The valence is correlated, with the outer core of groups 1 to 12 and the filled d shell of groups 13 and 14. It isn't extrapolated to a complete basis.", "shared_terms": "Every method's value includes the same spin–orbit shift, from two-component X2C with Boettger's screening, in a split-valence basis, with 30% exact and 70% non-collinear Slater exchange, whose spin part is scaled where a transition metal's spin would otherwise change. In tests that scaling itself lowered a state by up to 0.14 eV (2% of an ionisation energy), and which states had it isn't recorded. The shift can also miss much of a degenerate level's lowering, which matters most in small radicals of heavy metals. Adiabatic values and thresholds are for 0 K, with the same unscaled zero-point energies. Vertical ones have none. An affinity is positive where the anion lies below the neutral.", "neutrals_whose_search_was_refined_in_PBE0-D3(BJ)_in_dft": ["TaHF3", "TaF3"]}, "checks_against_measurements": ["On 24 measured vertical ionisation energies of transition metals' compounds (d⁰ and d¹⁰ halides and oxides, metallocenes and two carbonyls), ωB97M-V is off by a mean of 0.22 eV (2.3%), which passes the limit of 5% that was set beforehand, as do its trends. It had no case like this one, so this counts as unchecked.", "On 23 measured adiabatic ionisation energies of transition metals' compounds (small oxides, carbonyls, Cp compounds and three monofluorides), ωB97M-V is off by a mean of 0.22 eV (2.9%), which passes the limit of 5% that was set beforehand, as do its trends. It had no case like this one, so this counts as unchecked.", "On 36 measured adiabatic electron affinities of transition metals' compounds (mostly oxides and carbonyls, with only two halides), ωB97M-V is off by a mean of 0.20 eV (9.8%), which passes the limit of 12% that was set beforehand, as do its trends. It had no case like this one, so this counts as unchecked.", "On 14 measured vertical detachment energies (two thirds of them of metal halides' closed-shell anions), ωB97M-V is off by a mean of 0.13 eV (2.7%), but that is too few to judge. It gave no value for 1 more. Its mean signed error is -2.0%, and its largest is 0.22 eV. Its differences between related molecules are 17% off, and 5 of the 5 that are clearly not zero have the right sign. The other methods' mean errors are PBE0-D3(BJ) 11.1% on 14, r²SCAN-D4 15.0% on 14, B2GP-PLYP-D3(BJ) 5.4% on 14, CCSD(T) 1.2% on 14.", "On 16 measured thresholds of dissociative ionisation (of halomethanes, three hydrides and three carbonyls), ωB97M-V is off by a mean of 0.25 eV (2.1%), which passes the limit of 3% that was set beforehand, as do its trends. It had no case like this one, so this counts as unchecked.", "Vertical affinities and the other thresholds have no check of their own."], "check_of_the_search": "120 of these molecules, of up to 25 atoms, were drawn at random and calculated again from other starts, with twice the search. Of 63 main-group ones, 59 kept their ionisation energies and adiabatic affinity within 0.05 eV (about 0.5% of an ionisation energy), and in 1 a value changed by over 0.2 eV or only one search found the ion. Of 57 with a transition metal, 54 kept their ionisation energies and adiabatic affinity within 0.05 eV (about 0.5% of an ionisation energy), and in none a value changed by over 0.2 eV or only one search found the ion.", "check_in_a_second_code": "Psi4 1.11 repeated ωB97M-V's single points for 56 small molecules drawn at random, from its own first guess and with no search for the electronic state. Of 99 adiabatic ionisation energies and affinities, 88 agree within 0.02 eV (about 0.2% of an ionisation energy, or 1% of an affinity), and 9 differ by over 0.1 eV. In 8 of those Psi4's total energies are the higher, as they would be if it stopped in a higher state. The median difference is 0.3 meV. ", "doubts": ["Some of these results are doubtful; see the notes after them."], "ionisation": {"vertical_ionisation_energy": {"eV": {"ωB97M-V": 8.56, "PBE0-D3(BJ)": 8.55, "r²SCAN-D4": 8.47, "B2GP-PLYP-D3(BJ)": 8.46, "CCSD(T)": 8.45}, "agreement": "They agree on its sign, and span 0.11 eV (1% of ωB97M-V's).", "of_which_eV": {"spin–orbit": 0.02}}, "adiabatic_ionisation_energy": {"eV": {"ωB97M-V": 7.68, "PBE0-D3(BJ)": 7.65, "r²SCAN-D4": 7.6, "B2GP-PLYP-D3(BJ)": 7.61, "CCSD(T)": 7.64}, "agreement": "They agree on its sign, and span 0.08 eV (1% of ωB97M-V's).", "of_which_eV": {"zero-point": 0.04, "spin–orbit": -0.02}}, "the_ion's_relaxation_from_the_neutral's_structure_in_ωB97M-V_eV": -0.88, "the_orbital_that_is_emptied_in_ωB97M-V": {"percent_on": {"Ta 5d": 74, "F 2p": 10, "Ta 6s": 10, "beyond the free atoms' filled and partly filled shells": 5}, "rms_radius_Å": 1.4, "without_that_electron_it_is_a": "singlet"}}, "attachment": {"vertical_electron_affinity": {"eV": {"ωB97M-V": 0.49, "PBE0-D3(BJ)": 0.46, "r²SCAN-D4": 0.42, "B2GP-PLYP-D3(BJ)": 0.48, "CCSD(T)": 0.56}, "agreement": "They agree on its sign, and span 0.14 eV (29% of ωB97M-V's).", "of_which_eV": {"spin–orbit": 0.06}}, "adiabatic_electron_affinity": {"eV": {"ωB97M-V": 1.24, "PBE0-D3(BJ)": 1.06, "r²SCAN-D4": 1.01, "B2GP-PLYP-D3(BJ)": 1.22, "CCSD(T)": 1.34}, "agreement": "They agree on its sign, and span 0.33 eV (27% of ωB97M-V's).", "of_which_eV": {"zero-point": 0.04, "spin–orbit": 0.02}}, "anion's_vertical_detachment_energy": {"eV": {"ωB97M-V": 2.07, "PBE0-D3(BJ)": 1.92, "r²SCAN-D4": 1.82, "B2GP-PLYP-D3(BJ)": 2.02, "CCSD(T)": 2.11}, "agreement": "They agree on its sign, and span 0.29 eV (14% of ωB97M-V's).", "of_which_eV": {"spin–orbit": 0.06}}, "the_ion's_relaxation_from_the_neutral's_structure_in_ωB97M-V_eV": -0.74, "the_extra_electron's_orbital_in_the_relaxed_anion_in_ωB97M-V": {"percent_on": {"Ta 5d": 66, "Ta 6s": 30}, "rms_radius_Å": 1.6, "without_that_electron_it_is_a": "doublet"}}, "breaking": {"a_threshold_is": "The least energy that an electron has to bring, for two parts at rest in their lowest forms. An ion can appear later than that, since no barrier or rate of breaking is calculated, and attachment happens only at the molecule's resonances, which aren't calculated either. A negative threshold means that the step gives out energy. To break a bond into neutrals or an ion pair, an electron usually has to excite the molecule first, which can take several eV more than the energy given. Only the breaks that are listed were calculated, and another, such as one within a ligand or the loss of H2 or HX, may need less.", "breaks": [{"parts": [{"species": "TaF3", "name": "tantalum trifluoride", "spins": {"TaF3": "singlet", "TaF3⁺": "doublet", "TaF3⁻": "doublet"}, "in_ωB97M-V_eV": {"adiabatic ionisation energy": 8.29, "adiabatic electron affinity": 0.69}}, {"species": "H", "name": "hydrogen atom", "spins": {"H": "doublet", "H⁺": "singlet", "H⁻": "singlet"}, "in_ωB97M-V_eV": {"adiabatic ionisation energy": 13.45, "adiabatic electron affinity": 0.76}}], "thresholds": [{"bond dissociation energy at 0 K": "TaHF3 → TaF3 + H", "eV": {"ωB97M-V": 2.56, "PBE0-D3(BJ)": 2.63, "r²SCAN-D4": 2.76, "B2GP-PLYP-D3(BJ)": 2.52, "CCSD(T)": 2.51}, "agreement": "They agree on its sign, and span 0.25 eV (10% of ωB97M-V's).", "of_which_eV": {"zero-point": -0.18, "spin–orbit": -0.05}}, {"dissociative ionisation": "e⁻ + TaHF3 → TaF3⁺ + H + 2 e⁻", "eV": {"ωB97M-V": 10.85, "PBE0-D3(BJ)": 10.73, "r²SCAN-D4": 10.73, "B2GP-PLYP-D3(BJ)": 10.71, "CCSD(T)": 10.78}, "agreement": "They agree on its sign, and span 0.14 eV (1% of ωB97M-V's).", "of_which_eV": {"zero-point": -0.17, "spin–orbit": 0.0}, "dissociation_energy_of_TaHF3⁺_into_these_in_ωB97M-V_eV": 3.17}, {"dissociative ionisation": "e⁻ + TaHF3 → TaF3 + H⁺ + 2 e⁻", "eV": {"ωB97M-V": 16.01, "PBE0-D3(BJ)": 16.27, "r²SCAN-D4": 16.37, "B2GP-PLYP-D3(BJ)": 16.1, "CCSD(T)": 16.11}, "agreement": "They agree on its sign, and span 0.36 eV (2% of ωB97M-V's).", "of_which_eV": {"zero-point": -0.18, "spin–orbit": -0.05}, "dissociation_energy_of_TaHF3⁺_into_these_in_ωB97M-V_eV": 8.33}, {"dissociative attachment": "e⁻ + TaHF3 → TaF3⁻ + H", "eV": {"ωB97M-V": 1.87, "PBE0-D3(BJ)": 1.88, "r²SCAN-D4": 2.0, "B2GP-PLYP-D3(BJ)": 1.79, "CCSD(T)": 1.75}, "agreement": "They agree on its sign, and span 0.25 eV (13% of ωB97M-V's).", "of_which_eV": {"zero-point": -0.22, "spin–orbit": -0.01}, "dissociation_energy_of_TaHF3⁻_into_these_in_ωB97M-V_eV": 3.11}, {"dissociative attachment": "e⁻ + TaHF3 → TaF3 + H⁻", "eV": {"ωB97M-V": 1.8, "PBE0-D3(BJ)": 2.05, "r²SCAN-D4": 2.08, "B2GP-PLYP-D3(BJ)": 2.01, "CCSD(T)": 1.79}, "agreement": "They agree on its sign, and span 0.29 eV (16% of ωB97M-V's).", "of_which_eV": {"zero-point": -0.18, "spin–orbit": -0.05}, "dissociation_energy_of_TaHF3⁻_into_these_in_ωB97M-V_eV": 3.04}, {"ion pair": "e⁻ + TaHF3 → TaF3⁺ + H⁻ + e⁻", "eV": {"ωB97M-V": 10.09, "PBE0-D3(BJ)": 10.14, "r²SCAN-D4": 10.06, "B2GP-PLYP-D3(BJ)": 10.2, "CCSD(T)": 10.06}, "agreement": "They agree on its sign, and span 0.14 eV (1% of ωB97M-V's).", "of_which_eV": {"zero-point": -0.17, "spin–orbit": 0.0}}]}, {"parts": [{"species": "TaHF2", "name": "difluorohydridotantalum", "spins": {"TaHF2": "triplet", "TaHF2⁺": "doublet", "TaHF2⁻": "doublet"}, "in_ωB97M-V_eV": {"adiabatic ionisation energy": 8.12, "adiabatic electron affinity": 0.84}}, {"species": "F", "name": "fluorine atom", "spins": {"F": "doublet", "F⁺": "triplet", "F⁻": "singlet"}, "in_ωB97M-V_eV": {"adiabatic ionisation energy": 17.43, "adiabatic electron affinity": 3.34}}], "thresholds": [{"bond dissociation energy at 0 K": "TaHF3 → TaHF2 + F", "eV": {"ωB97M-V": 6.03, "PBE0-D3(BJ)": 5.88, "r²SCAN-D4": 6.1, "B2GP-PLYP-D3(BJ)": 6.02, "CCSD(T)": 5.98}, "agreement": "They agree on its sign, and span 0.22 eV (4% of ωB97M-V's).", "of_which_eV": {"zero-point": -0.09, "spin–orbit": 0.02}}, {"dissociative ionisation": "e⁻ + TaHF3 → TaHF2⁺ + F + 2 e⁻", "eV": {"ωB97M-V": 14.14, "PBE0-D3(BJ)": 14.05, "r²SCAN-D4": 14.21, "B2GP-PLYP-D3(BJ)": 14.12, "CCSD(T)": 14.14}, "agreement": "They agree on its sign, and span 0.16 eV (1% of ωB97M-V's).", "of_which_eV": {"zero-point": -0.05, "spin–orbit": -0.03}, "dissociation_energy_of_TaHF3⁺_into_these_in_ωB97M-V_eV": 6.46}, {"dissociative ionisation": "e⁻ + TaHF3 → TaHF2 + F⁺ + 2 e⁻", "eV": {"ωB97M-V": 23.46, "PBE0-D3(BJ)": 23.31, "r²SCAN-D4": 23.63, "B2GP-PLYP-D3(BJ)": 23.39, "CCSD(T)": 23.3}, "agreement": "They agree on its sign, and span 0.33 eV (1% of ωB97M-V's).", "of_which_eV": {"zero-point": -0.09, "spin–orbit": 0.02}, "dissociation_energy_of_TaHF3⁺_into_these_in_ωB97M-V_eV": 15.78}, {"dissociative attachment": "e⁻ + TaHF3 → TaHF2⁻ + F", "eV": {"ωB97M-V": 5.18, "PBE0-D3(BJ)": 5.14, "r²SCAN-D4": 5.36, "B2GP-PLYP-D3(BJ)": 5.17, "CCSD(T)": 5.02}, "agreement": "They agree on its sign, and span 0.34 eV (7% of ωB97M-V's).", "of_which_eV": {"zero-point": -0.12, "spin–orbit": 0.02}, "dissociation_energy_of_TaHF3⁻_into_these_in_ωB97M-V_eV": 6.42}, {"dissociative attachment": "e⁻ + TaHF3 → TaHF2 + F⁻", "eV": {"ωB97M-V": 2.69, "PBE0-D3(BJ)": 2.66, "r²SCAN-D4": 2.82, "B2GP-PLYP-D3(BJ)": 2.67, "CCSD(T)": 2.64}, "agreement": "They agree on its sign, and span 0.18 eV (7% of ωB97M-V's).", "of_which_eV": {"zero-point": -0.09, "spin–orbit": 0.02}, "dissociation_energy_of_TaHF3⁻_into_these_in_ωB97M-V_eV": 3.93}, {"ion pair": "e⁻ + TaHF3 → TaHF2⁺ + F⁻ + e⁻", "eV": {"ωB97M-V": 10.81, "PBE0-D3(BJ)": 10.83, "r²SCAN-D4": 10.92, "B2GP-PLYP-D3(BJ)": 10.77, "CCSD(T)": 10.79}, "agreement": "They agree on its sign, and span 0.15 eV (1% of ωB97M-V's).", "of_which_eV": {"zero-point": -0.05, "spin–orbit": -0.03}}]}], "notes": ["In ωB97M-V the lowest dissociative ionisation here is e⁻ + TaHF3 → TaF3⁺ + H + 2 e⁻, at 10.85 eV. It's the lowest in the other methods too.", "In ωB97M-V the lowest dissociative attachment here is e⁻ + TaHF3 → TaF3 + H⁻, at 1.80 eV. Another is lower in PBE0-D3(BJ), r²SCAN-D4, B2GP-PLYP-D3(BJ) and CCSD(T)."]}, "structures": [{"species": "TaHF3", "spin": "doublet", "⟨S²⟩_in_ωB97M-V": 0.75, "in_ωB97X-D3(BJ)": {"parts": [{"part": "Ta", "count": 1, "Hirshfeld_charge_e": 0.8, "Hirshfeld_spin": 0.88}, {"part": "H", "count": 1, "distances_Å": {"Ta–H": 1.756}, "Hirshfeld_charge_e": -0.12, "Hirshfeld_spin": 0.02}, {"part": "F", "count": 1, "distances_Å": {"Ta–F": 1.88}, "Hirshfeld_charge_e": -0.23, "Hirshfeld_spin": 0.05}, {"part": "F", "count": 2, "distances_Å": {"Ta–F": 1.869}, "Hirshfeld_charge_e": -0.22, "Hirshfeld_spin": 0.02}], "angles_degrees": {"F–Ta–F": [104, 139], "F–Ta–H": [94, 95, 122]}, "zero_point_energy_eV": 0.343, "harmonic_wavenumbers_cm⁻¹": "147 150 154 479 631 664 665 695 1952", "atoms_Å": "Ta 0.000 0.000 0.000; H 0.066 1.282 -1.198; F -0.964 0.170 1.605; F 1.787 0.183 0.514; F -1.059 -1.124 -1.053"}}, {"species": "TaHF3⁺", "spin": "singlet", "starts_relaxed": {"by the learned potential": 26, "by DFT": 9}, "in_ωB97X-D3(BJ)": {"parts": [{"part": "Ta", "count": 1, "Hirshfeld_charge_e": 1.3}, {"part": "H", "count": 1, "distances_Å": {"Ta–H": 1.733}, "Hirshfeld_charge_e": -0.02}, {"part": "F", "count": 3, "distances_Å": {"Ta–F": 1.801}, "Hirshfeld_charge_e": -0.09}], "angles_degrees": {"F–Ta–F": [113, 114], "F–Ta–H": [105]}, "zero_point_energy_eV": 0.387, "harmonic_wavenumbers_cm⁻¹": "158 185 186 610 614 805 805 806 2068", "atoms_Å": "Ta 0.000 0.000 0.000; H -0.169 1.447 -0.939; F -0.969 0.291 1.490; F 1.767 -0.155 0.311; F -0.661 -1.315 -1.038"}}, {"species": "TaHF3⁻", "spin": "singlet", "spins_relaxed": ["singlet", "triplet"], "electronic_energies_of_other_low_spins_over_this_one_eV": {"triplet": {"ωB97M-V": 0.4, "PBE0-D3(BJ)": 0.27, "r²SCAN-D4": 0.28, "B2GP-PLYP-D3(BJ)": 0.43}}, "starts_relaxed": {"by the learned potential": 44, "by DFT": 18}, "in_ωB97X-D3(BJ)": {"parts": [{"part": "Ta", "count": 1, "Hirshfeld_charge_e": 0.15}, {"part": "H", "count": 1, "distances_Å": {"Ta–H": 1.844}, "Hirshfeld_charge_e": -0.23}, {"part": "F", "count": 1, "distances_Å": {"Ta–F": 1.935}, "Hirshfeld_charge_e": -0.32}, {"part": "F", "count": 2, "distances_Å": {"Ta–F": 1.914}, "Hirshfeld_charge_e": -0.3}], "angles_degrees": {"F–Ta–F": [94, 169], "F–Ta–H": [88, 154]}, "zero_point_energy_eV": 0.305, "harmonic_wavenumbers_cm⁻¹": "121 161 181 332 565 581 615 706 1667", "atoms_Å": "Ta 0.000 0.000 0.000; H 0.177 1.206 -1.384; F -0.693 -0.597 1.705; F 1.589 0.757 0.753; F -1.380 -0.847 -1.021"}}], "notes_on_the_results": {"doubts": ["The singlet of TaHF2 lies too close to its triplet to be sure of its spin."]}, "run_times": ["ωB97X-D3(BJ) relaxations of a neutral species, with its vibrations, and its single points in four functionals and with spin–orbit coupling, and its ions at that structure, its Hartree–Fock orbitals and its dipole in small fields, in PySCF, 5 runs (1 to 5 atoms): 6 to 694 s each on 4 vCPUs (AMD EPYC, Intel Xeon).", "CCSD(T) in a quadruple-zeta basis, in PySCF, 12 runs (4 to 5 atoms): 83 to 505 s each on 16 vCPUs (AMD EPYC, Intel Xeon).", "search over the ions' shapes, conformers and spins, with the learned potential OrbMol-v2, 3 runs (4 to 5 atoms): 15 to 24 s each on 4 vCPUs (AMD EPYC, Intel Xeon).", "ωB97X-D3(BJ) relaxations of a cation, with its vibrations, and its single points in four functionals and with spin–orbit coupling, in PySCF, 5 runs (1 to 5 atoms): 4 to 301 s each on 4 vCPUs (AMD EPYC).", "ωB97X-D3(BJ) relaxations of an anion, with its vibrations, and its single points in four functionals and with spin–orbit coupling, in PySCF, 5 runs (1 to 5 atoms): 4 to 1,131 s each on 4 vCPUs (AMD EPYC).", "CCSD(T) in a quadruple-zeta basis, in PySCF, 6 runs (1 atoms): 4 to 8 s each on 4 vCPUs (AMD EPYC).", "search over shapes, conformers and spins, with the learned potential OrbMol-v2 (4 atoms): 14 s on 4 vCPUs (Intel Xeon).", "CCSD(T) in a quadruple-zeta basis, in PySCF, 6 runs (4 atoms): 139 to 352 s each on 8 vCPUs (AMD EPYC, Intel Xeon)."]}